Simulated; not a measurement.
{"formula": "CaV4O10", "space_group": "Pmm2", "property": "dielectric response", "method": {"name": "r²SCAN+U (U = 1 eV on V) finite displacements for the vibrations and the Born charges, by forces and Berry phases, and HSE06 perturbation theory for the electronic permittivity, at 0 K, in its magnetic order and averaged over that order's domains", "program": "dft", "known_error": "In our tests of this method on magnetic insulators in which HSE06 gave a value, most of them with a U, the electronic permittivity was typically 5% from the measured one (12 crystals, whose mean errors reached 10%), and the static one typically 7% (15, many measured at room temperature, whose mean errors reached 21%)."}, "notes": ["Perturbation theory here doesn't take r²SCAN with spin, so the electronic permittivity is HSE06's, on the same structure.", "The indices and the reflectance, at normal incidence, hold well below the gap and above the vibrations, and the polarisability is by Clausius and Mossotti's relation. A single permittivity is a mean over directions, and the single index and the reflectance follow from the mean electronic permittivity. The principal indices are listed lowest first, and the birefringence is their spread.", "Tensors have x along a and y in the plane of a and b, and a Born tensor is that of the atom at its site's listed position, with a row for each direction of the field. An element's sites are numbered in the structure's order.", "The listed frequencies are harmonic, at Γ and transverse, with each degenerate set given once. Stability away from Γ wasn't calculated.", "The static permittivity is for a cell that keeps its shape, so it leaves out any part from a piezoelectric strain.", "The remaining notes are on the crystal's structure and ground state.", "r²SCAN+U can choose the wrong magnetic order, or give one to a crystal that really has none.", "A U can give moments to a compound with one d electron that really has none, as it does the metal SrVO₃, and VO₂, whose ions really pair.", "With a U, an order of the d orbitals can distort a crystal far more than it really does."], "caution": "Some of these results are doubtful; see the notes after them.", "structure": {"cell": {"a": 3.578, "b": 11.288, "c": 4.811}, "sites": [["Ca", "1a", 0, 0, 0], ["V", "2g", 0, 0.3491, 0.2209], ["V", "2h", 0.5, 0.1553, 0.4619], ["O", "1b", 0, 0.5, 0.3258], ["O", "1c", 0.5, 0, 0.31], ["O", "2g", 0, 0.1768, 0.3202], ["O", "2g", 0, 0.35, 0.8939], ["O", "2h", 0.5, 0.1276, 0.798], ["O", "2h", 0.5, 0.3217, 0.3333]], "relaxed_in": "r²SCAN+U (U = 1 eV on V)", "starting_structure": "a calculated one from the Alexandria database"}, "values": {"static_permittivity": 12.1, "electronic_permittivity": 4.03, "ionic_permittivity": 8.07, "refractive_index": 2.01, "principal_refractive_indices": [1.854, 2.037, 2.12], "birefringence": 0.267, "reflectance_below_the_gap": 0.112, "electronic_polarisability_Å3_per_formula_unit": 23.3, "static_permittivity_tensor": [[15.7, 0, 0], [0, 14.4, 0], [0, 0, 6.18]], "electronic_permittivity_tensor": [[4.15, 0, 0], [0, 4.5, 0], [0, 0, 3.44]], "born_charges_e": [{"site": "Ca", "mean": 2.7, "tensor": [[2.56, 0, 0], [0, 2.66, 0], [0, 0, 2.88]]}, {"site": "V1", "mean": 4.92, "tensor": [[5.87, 0, 0], [0, 6.06, 0.61], [0, 0.12, 2.84]]}, {"site": "V2", "mean": 3.86, "tensor": [[3.82, 0, 0], [0, 4.25, -0.61], [0, -0.02, 3.51]]}, {"site": "O1", "mean": -2.75, "tensor": [[-1.09, 0, 0], [0, -6.53, 0], [0, 0, -0.62]]}, {"site": "O2", "mean": -2.44, "tensor": [[-1.46, 0, 0], [0, -4.1, 0], [0, 0, -1.74]]}, {"site": "O3", "mean": -2.32, "tensor": [[-3.55, 0, 0], [0, -2.39, 0.38], [0, 0.06, -1.01]]}, {"site": "O4", "mean": -0.99, "tensor": [[-0.5, 0, 0], [0, -0.49, -0.18], [0, -0.13, -1.98]]}, {"site": "O5", "mean": -1.69, "tensor": [[-1.06, 0, 0], [0, -1.18, 0.67], [0, 0.39, -2.83]]}, {"site": "O6", "mean": -2.54, "tensor": [[-4.58, 0, 0], [0, -2.26, 0.75], [0, 0.4, -0.78]]}], "infrared_active_frequencies_cm-1": [83, 88, 135, 147, 153, 193, 209, 225, 232, 237, 254, 259, 271, 277, 301, 321, 322, 370, 371, 374, 412, 418, 484, 486, 509, 523, 535, 537, 644, 679, 703, 872, 924, 935, 1055, 1061], "permittivity_that_each_adds": [0.12, 0.13, 0.78, 0.0, 0.04, 0.66, 0.74, 0.23, 0.01, 0.32, 0.06, 0.17, 0.0, 0.61, 0.0, 0.01, 0.0, 0.03, 0.0, 0.15, 0.23, 0.0, 1.52, 0.06, 0.12, 0.0, 0.0, 1.54, 0.0, 0.0, 0.17, 0.15, 0.01, 0.15, 0.0, 0.05], "other_optical_frequencies_cm-1": [81, 174, 260, 285, 532, 678], "highest_polar_longitudinal_frequency_cm-1": 1096}, "ground_state": {"method": "r²SCAN+U", "program": "dft", "energy_above_hull_meV_per_atom": 39, "magnetic_order": "antiferromagnetic"}, "notes_on_the_results": {"notes": ["Of the 8.07 that the ions add to the mean permittivity, 1.54 comes from the vibration at 537 cm⁻¹ (kinetic energy 80% O and 20% V), 1.52 from that at 484 cm⁻¹ (70% O and 30% V) and 0.78 from that at 135 cm⁻¹ (47% V, 34% O and 19% Ca). The lowest vibration that adds 0.1 or more is at 83 cm⁻¹ (55% O and 37% V), and adds 0.12. The polar vibrations' mean frequency, weighted by what each adds and taken over inverse squares, is 232 cm⁻¹.", "The lowest optical vibration's kinetic energy is 63% V and 37% O, and the highest one's 74% O and 26% V.", "Where the gap without exact exchange is narrow or closed, as it is here, HSE06's electronic permittivity can be far off.", "A comparison in PBEsol, with a U of 2.4 eV on V, on the crystal relaxed again, gave no result. One of its runs stopped before its end. That relaxation, and any run in PBEsol with phonons or Berry phases, count in this record's times, but not in its values.", "The remaining notes are on the crystal's structure and ground state.", "The crystal's relaxation began in space group Amm2 with 15 atoms in the primitive cell, and didn't keep that symmetry.", "Learned potentials relaxed some other structures of this formula and put them higher, and DFT didn't calculate them, so one may still be lower."]}, "run_times": {"this_property": ["r²SCAN+U finite-difference Γ-point phonons with their ground state (30 atoms, 96 k-points, spin-polarised): 97 min on 16 vCPUs (Intel Xeon).", "r²SCAN+U single point with Berry-phase polarisation, 49 runs (30 atoms, 196 k-points, spin-polarised): 92 s to 5.4 min each on 16 vCPUs, summing to 2.4 h.", "HSE06 single point (30 atoms, 18 k-points, spin-polarised): 20 min on 16 vCPUs (AMD EPYC).", "HSE06 DFPT permittivity and Born charges with their ground state (30 atoms, 18 k-points, further k-points of its own for the field's response, spin-polarised): 13 min on 32 vCPUs (AMD EPYC).", "PBEsol+U single point, 2 runs (30 atoms, 24 k-points, spin-polarised): 28 to 41 s each on 4 vCPUs (AMD EPYC).", "PBEsol+U single point (30 atoms, 96 k-points, spin-polarised): 38 s on 16 vCPUs (AMD EPYC).", "PBEsol+U search for the lowest filling of the orbitals (30 atoms, 8 k-points, spin-polarised, light settings): 25 s on 4 vCPUs (AMD EPYC).", "PBEsol+U relaxation, 2 runs (30 atoms, spin-polarised): 42 s (108 k-points, 2 steps) and 47 s (48 k-points, 7 steps) on 16 vCPUs (AMD EPYC).", "PBEsol+U single point with band energies, 2 runs (30 atoms, 108 k-points, spin-polarised): 44 s (bands at 41 k-points) and 95 s (bands at 124 k-points) on 16 vCPUs (AMD EPYC).", "PBEsol+U DFPT Γ-point phonons, permittivity and Born charges with their ground state, unfinished (30 atoms, 108 k-points, spin-polarised): 3.1 h on 16 vCPUs (Intel Xeon).", "Together these used 127 vCPU-hours."]}}